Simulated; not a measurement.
{"formula": "Cu3Al", "space_group": "Pm-3m", "property": "relaxed structure and formation energy", "method": {"name": "r²SCAN", "program": "dft", "known_error": "On alloys and other crystals with few anions or none in our tests, it missed measured formation enthalpies by 0.05 eV per atom and volumes by 1.5% on average. Its competing phases and elements may have used one too. Put on one zero, their energies agreed within 0.13 meV per atom in nine of ten, but about one magnetic run in fifty ended in another state."}, "notes": ["A learned potential took the relaxation's first steps, and DFT finished it. No distortion of lower symmetry was looked for, except any that an order of spins or orbitals brings, so the crystal may be unstable against one.", "The hull is built from a list of measured and predicted phases of these elements, in the same method. Most of those were relaxed by a learned potential and then loosely by DFT, which in a few left the potential's cell as it was.", "In our tests the cohesive energies of 22 transition metals missed by 0.4 eV per atom on average, and a compound carries its elements' errors in proportion.", "The states at the Fermi level are averaged over about 0.1 eV.", "The formation energy is relative to fcc Cu and fcc Al."], "structure": {"cell": {"a": 3.642}, "sites": [["Cu", "3c", 0, 0.5, 0.5], ["Al", "1a", 0, 0, 0]], "relaxed_in": "r²SCAN", "before_relaxation": {"source": "an ordered model of a disordered alloy, made by putting other elements into a structure from the Materials Project or the Crystallography Open Database and relaxing it with the learned potential PET-OMat", "space_group": "Pm-3m", "cell": {"a": 3.673}, "sites": [["Cu", "3c", 0, 0.5, 0.5], ["Al", "1a", 0, 0, 0]]}}, "values": {"formation_energy_eV_per_atom": -0.188, "energy_above_hull_meV_per_atom": 11, "cohesive_energy_eV_per_atom": 4.01, "band_gap_eV": 0.0, "states_at_fermi_level_per_eV_per_atom": 0.28, "unenhanced_sommerfeld_coefficient_mJ_per_K2_per_mol_of_atoms": 0.67, "density_g_per_cm3": 7.48, "volume_Å3_per_atom": 12.07, "magnetic_order": "none", "dimensions_of_bonding": 3, "is_polar": false, "nearest_neighbours_Å": {"Cu–Al": 2.57, "Cu–Cu": 2.57}, "neighbours": {"Cu": "8 Cu at 2.57 Å and 4 Al at 2.57 Å [cuboctahedron]", "Al": "12 Cu at 2.57 Å [cuboctahedron]"}, "shortest_distances_of_other_pairs_Å": {"Al–Al": 3.64}, "lowest_mixture_of_other_formulas": [{"formula": "Cu10Al3", "space_group": "P6_3/m", "share_of_atoms": 0.75, "formation_energy_eV_per_atom": -0.188, "structure_is_by_analogy": true}, {"formula": "Cu9Al4", "space_group": "P-43m", "share_of_atoms": 0.25, "formation_energy_eV_per_atom": -0.23, "structure_is_from": "the Materials Project"}], "energy_above_that_mixture_meV_per_atom": 10}, "measured": ["Measured on Cu3Al (phase not stated): formation enthalpy -16.8 kcal/mol (298 K).", "Measured on Cu3Al (phase not stated): formation enthalpy -16.8 kcal/mol, or -0.182 eV/atom (298 K)."], "notes_on_the_results": {"notes": ["The crystal lies 11 meV per atom above another structure of this formula, one from the Materials Project in space group Pmmn. That structure has a formation energy of −0.199 eV per atom and 12.0 Å³ per atom, and is listed with 8 atoms in its primitive cell. On its own mesh of k-points, that structure's gap is zero in r²SCAN. The Materials Project or the COD lists a sample in that space group.", "No lower state came from starting with parallel spins."]}, "run_times": {"relaxation_and_ground_state": ["The learned potential PET-MAD, first guess at the structure, which DFT may not use (4 atoms): 8 s on 4 vCPUs (AMD EPYC).", "r²SCAN single point, 4 runs (4 atoms): from 3 s (256 k-points, spin-polarised) to 4 s (686 k-points, light settings) on 4 vCPUs, summing to 13 s.", "r²SCAN relaxation, 2 runs (4 atoms): 4 s (686 k-points, 5 steps) and 7 s (4,394 k-points, 6 steps) on 4 vCPUs.", "r²SCAN single point with band energies (4 atoms, 11×11×11 k-mesh, bands at 176 k-points): 5 s on 4 vCPUs (Intel Xeon 6975P-C).", "Together these used 2.5 vCPU-minutes."]}}